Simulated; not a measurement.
{"formula": "BaZrO3", "space_group": "R-3c", "property": "refractive index and optical absorption", "method": {"name": "r²SCAN by independent particles, moved to HSE06's gap, without excitons, local fields, phonons or spin–orbit coupling", "program": "dft", "known_error": "In our tests on 54 crystals with direct gaps over 1.2 eV, it missed the refractive index measured below the gap by 3% on average, while Abbe numbers were about a quarter too high, and absorption near the edge was often only half the measured."}, "notes": ["The remaining notes are on the crystal's structure and ground state.", "The gap in r²SCAN is typically 20 to 30% too narrow, by our tests."], "values": {"refractive_index_at_long_wavelengths": 2.04, "electronic_permittivity": 4.16, "refractive_index_at_589_nm": 2.08, "abbe_number": 36, "onset_of_direct_absorption_at_1_per_μm_eV": 4.96, "onset_above_band_gap_eV": 0.26, "onset_of_direct_absorption_at_10_per_μm_eV": 5.5, "direct_absorption_at_589_nm_per_μm": 0, "efficiency_of_an_ideal_solar_cell_0.5_μm_thick_by_direct_absorption_percent": 0.0}, "measured": ["The measured optical gap is 4.76 eV, assuming an indirect gap, at an unstated temperature, from a Tauc plot of transmission, on a single crystal, taken here to be of the form with space group Pm-3m (Xin et al., CrystEngComm, 2019).", "A measured optical gap includes the effect of vibrations, which usually narrow it, by as much as 1 eV in the widest gaps. The exciton's binding lowers it too, and only some calculations include that. It can lie above a calculated one where the gap is indirect or forbidden, or where it is read from a Tauc plot, which depends on the kind of transition that is assumed.", "Measured on BaZrO3 (Pm-3m): electronic permittivity 4."], "structure": {"cell": {"a": 5.947, "c": 14.564}, "sites": [["Ba", "6a", 0, 0, 0.25], ["Zr", "6b", 0, 0, 0], ["O", "18e", 0.4921, 0, 0.25]], "relaxed_in": "r²SCAN", "starting_structure": "a calculated one from the Open Quantum Materials Database"}, "ground_state": {"method": "r²SCAN", "program": "dft", "energy_above_hull_meV_per_atom": 0, "magnetic_order": "none"}, "notes_on_the_results": {"notes": ["Every transition is moved up by 0.96 eV, which makes the least direct gap 4.70 eV, as in HSE06. That is also its band gap.", "The transition across r²SCAN's least direct gap, at Γ, is forbidden or nearly so: its Kane energy 2|p|²/m is under 0.01 eV. The first transition at that point whose mean Kane energy is 1 eV or more lies 0.22 eV higher.", "Up to 12 eV, the mean ε₂, smoothed, has peaks of 8.1 at 7.8 eV, 7.6 at 9.5 eV and 6.7 at 10.9 eV.", "The onsets share the error of HSE06's gap. In our tests on crystals other than halides to which it gave 4 to 6 eV, HSE06 missed 14 measured band gaps by 0.4 eV on average, nearly always too narrow, and 28 edges of absorption by as much, either way.", "The remaining notes are on the crystal's structure and ground state.", "The crystal's structure is within 0.1 Å of space group Pm-3m."]}, "run_times": {"this_property": ["HSE06 single point with band energies (10 atoms, 50 k-points, bands at 1 k-point): 11 s on 16 vCPUs (AMD EPYC).", "r²SCAN single point with independent-particle optics, 2 runs (10 atoms, 5×5×5 k-mesh): 8 s (1 k-point for the optics, 39 empty bands) and 3.8 min (52 empty bands) on 4 vCPUs (AMD EPYC).", "Together these used 19 vCPU-minutes."]}}